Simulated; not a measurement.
{"formula": "AgZn2GaS4", "space_group": "I-42m", "property": "lattice thermal conductivity", "of": {"temperature_K": 300}, "method": {"name": "the phonons' Boltzmann equation with three-phonon, four-phonon and isotope scattering, and wave-like tunnelling between branches, on forces from r²SCAN", "program": "The DFT code, phono3py 4.13 and FourPhonon 1.3, with our own scripts for the force constants", "known_error": "In our test of r²SCAN near 300 K on 44 crystals that are bonded in three dimensions, it lay typically 13% above single crystals' measured values and 50% above polycrystals', and one in ten was off by a factor of 2."}, "notes": ["The crystal is taken as perfectly ordered, and any mixing of its elements on one kind of site, as in a solid solution, would usually lower the conductivity, and greatly if their masses differ widely.", "The conductivity is a mean over directions, for the perfect lattice as it is at 0 K, whether or not that survives to this temperature.", "The force constants were fitted to the forces in 140 randomly displaced supercells, with Born charges found by perturbation theory with r²SCAN.", "The strongest bonds set the cubic forces' share, which says little of a loosely held atom.", "The carriers' medians are weighted by the heat that each mode carries, and that of the free path needn't be the product of the other two. These medians follow whichever modes still carry the heat, so more scattering can raise them.", "Branches are counted from the lowest at each wavevector.", "The phonons' mesh has 1,210 wavevectors, and a listed mode's share of the heat is that of all its equivalent wavevectors together. The modes nearest Γ also stand for the longer waves that the mesh misses, so their shares, and those of the lowest frequencies, depend on the mesh. The four-phonon rates are sampled at random, so the lifetime and share of a mode that is scattered mostly that way can be far off.", "Tunnelling between branches is in the conductivity, and is left out of the shares of the heat and of the medians.", "The grains' walls are taken to scatter every phonon. The values by axis within one grain have the bulk crystal's tunnelling.", "Wavevectors q are in the reciprocal axes of the conventional cell.", "The remaining notes are on the crystal's structure and ground state.", "r²SCAN puts Cu's and Ag's filled d levels too high, so such a compound's gap is typically 0.6 to 1.1 eV too narrow, and can close."], "values": {"conductivity_W_per_m_K": 4.6, "conductivity_by_axis_W_per_m_K": {"a": 4.8, "b": 4.8, "c": 4.2}, "isotopically_pure_conductivity_W_per_m_K": 4.7, "conductivity_in_100_nm_grains_W_per_m_K": 2.5, "conductivity_by_axis_within_one_100_nm_grain_W_per_m_K": {"a": 2.6, "b": 2.6, "c": 2.4}, "frequency_below_which_heat_is_carried_in_100_nm_grains_cm-1": {"50%": 54, "90%": 132}, "percent_of_heat_by_the_lowest_three_branches_in_100_nm_grains": 51, "lattice_thermal_diffusivity_mm2_per_s": 2.5, "isochoric_heat_capacity_MJ_per_m3_K": 1.83, "heat_carriers": {"median_free_path_nm": 87, "median_speed_km_per_s": 2.2, "median_lifetime_ps": 39, "percent_of_heat_capacity_that_carries_half_the_heat": 0.54}, "frequency_below_which_heat_is_carried_cm-1": {"50%": 34, "90%": 114}, "percent_of_heat_by_frequency_cm-1": {"0 to 20": 20, "20 to 40": 38, "40 to 60": 14, "60 to 80": 9, "80 to 100": 7, "100 to 120": 3, "120 to 140": 5, "over 140": 4}, "percent_of_heat_by_branch": {"1": 30, "2": 27, "3": 14, "4": 5, "5": 4, "6": 2, "7 to 24": 16}, "modes_that_carry_the_most_heat": [{"branch": 2, "at": "q = (1/11, 0, 0)", "equivalent_wavevectors": 4, "frequency_cm-1": 15, "speed_km_per_s": 2.8, "lifetime_ps": 300, "percent_of_heat": 7.1}, {"branch": 3, "at": "q = (1/11, 0, 0)", "equivalent_wavevectors": 4, "frequency_cm-1": 26, "speed_km_per_s": 4.6, "lifetime_ps": 66, "percent_of_heat": 4.5}, {"branch": 1, "at": "q = (1/11, 0, 0)", "equivalent_wavevectors": 4, "frequency_cm-1": 15, "speed_km_per_s": 2.6, "lifetime_ps": 200, "percent_of_heat": 4.4}, {"branch": 1, "at": "q = (1/11, 0, 1/5)", "equivalent_wavevectors": 8, "frequency_cm-1": 16, "speed_km_per_s": 1.9, "lifetime_ps": 190, "percent_of_heat": 4.2}, {"branch": 3, "at": "q = (1/11, 0, 1/5)", "equivalent_wavevectors": 8, "frequency_cm-1": 40, "speed_km_per_s": 4.1, "lifetime_ps": 31, "percent_of_heat": 3.2}, {"branch": 3, "at": "q = (0, 0, 1/5)", "equivalent_wavevectors": 2, "frequency_cm-1": 29, "speed_km_per_s": 4.4, "lifetime_ps": 77, "percent_of_heat": 2.9}, {"branch": 2, "at": "q = (1/11, 0, 1/5)", "equivalent_wavevectors": 8, "frequency_cm-1": 24, "speed_km_per_s": 2.7, "lifetime_ps": 54, "percent_of_heat": 2.4}, {"branch": 1, "at": "q = (1/11, 1/11, 1/5)", "equivalent_wavevectors": 8, "frequency_cm-1": 21, "speed_km_per_s": 2.0, "lifetime_ps": 100, "percent_of_heat": 2.2}], "heat_capacity_weighted_anharmonic_linewidth_percent_of_frequency": 1.7, "cubic_forces_at_classical_thermal_displacements_percent_of_harmonic": 21, "four_phonon_percent_of_heat_carrying_phonons_scattering": 24, "tunnelling_percent_of_conductivity": 3}, "structure": {"cell": {"a": 5.553, "c": 10.637}, "sites": [["Ag", "2a", 0, 0, 0], ["Zn", "4d", 0, 0.5, 0.25], ["Ga", "2b", 0, 0, 0.5], ["S", "8i", 0.2313, 0.2313, 0.3702]], "relaxed_in": "r²SCAN", "starting_structure": "a calculated one, made by putting other elements into a structure from the Materials Project or the Crystallography Open Database and relaxing it with the learned potential PET-OMat"}, "ground_state": {"method": "r²SCAN", "program": "dft", "energy_above_hull_meV_per_atom": 10, "magnetic_order": "none"}, "notes_on_the_results": {"notes": ["The conductivity would be 41% higher without four-phonon scattering, and 1% lower in the relaxation-time approximation.", "Our own correction for the longest sound waves, which phono3py's mesh samples poorly, gives 15% of the conductivity.", "Tunnelling isn't calculated again for the mean values without four-phonon scattering, with one isotope of each element and in grains, but is held at 0.12 W/(m K).", "By the fitted force constants, the lowest optical mode at Γ is 58 cm⁻¹, moving the atoms mostly perpendicular to c, with 54% of its kinetic energy on Ag, 31% on Zn and 15% on S; and the lowest mode of the waves that double the cell, at q = (1/2, 1/2, 0), is 47 cm⁻¹, moving the atoms mostly perpendicular to c, with 75% of its kinetic energy on Ag and 14% on S.", "A separate calculation of its harmonic spectrum, by frozen waves, found no imaginary mode at its own wavevectors."]}, "run_times": {"this_property": ["Drawing of randomly displaced supercells: 1 s on 4 vCPUs (AMD EPYC).", "r²SCAN single point, 68 runs: from 7 s (40 atoms, 9 k-points) to 18 s (40 atoms, 24 k-points) on 16 vCPUs (AMD EPYC), summing to 12 min.", "r²SCAN single point, 76 runs: from 11 s (24 atoms, 12 k-points) to 29 s (32 atoms, 12 k-points) on 4 vCPUs (AMD EPYC), summing to 26 min.", "r²SCAN DFPT permittivity and Born charges with their ground state (8 atoms, 5×5×5 k-mesh, further k-points of its own for the field's response): 16 s on 16 vCPUs (AMD EPYC).", "phono3py and FourPhonon, phonon Boltzmann transport with three-phonon scattering and randomly sampled four-phonon processes, after a fit of force constants to given forces (8 atoms, 1,210 three-phonon q-points): 2.6 min on 16 vCPUs (AMD EPYC).", "Together these used 5.6 vCPU-hours."]}}